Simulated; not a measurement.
{"material": "monolayer ZrSe₂ on HfN(100)", "family": "contacts to monolayer semiconductors", "design": {"channel": "ZrSe2", "contact": "HfN", "face": null}, "system": "monolayer ZrSe₂ on HfN(100)", "channel": "ZrSe₂", "contact": "HfN", "contact_structure": "rock salt", "contact_face": "(100)", "method": "One unstrained sheet on a slab of the contact, relaxed in r²SCAN+rVV10 by our DFT code, with 0.1 eV of Gaussian smearing, from a structure that the learned potential PET-MAD had chosen and relaxed. The free sheet's HSE06 band edges, with spin–orbit shifts from r²SCAN in VASP, are placed by the electrostatic potential at the sheet's innermost atoms. The values are the cells' weighted mean.", "check_against_measurements": {"summary": "Against published spectra of 18 monolayers on clean conductors (such as those of Bruix et al.), hole barriers were 0.20 eV off (root mean square, and 0.64 at worst), and the change from one channel to another 0.13 eV off, while three monolayer transistors' electron barriers (Xing et al. and Liu et al.) were 0.16 to 0.63 eV under the calculated ones. The change from one contact to another is much less sure: in those spectra it was 0.23 eV off, no better than predicting no change (0.20), and in devices, mostly of thicker flakes that were calculated as one sheet, it was 0.34 eV off against 0.42, a gain that rests on one laboratory's series, with only 5 of 14 large calculated changes measured at half their size or more. One more measured contact gave no result, as its relaxation didn't settle. A later comparison, with one spectrum each of MoSSe, WSSe, PtTe₂, phosphorene, arsenene and PbI₂ (such as that of Sakano et al.), was worse: their hole barriers were 0.38 eV off (0.73 for phosphorene), and a change of channel 0.41 eV, against 0.73 for predicting none. Beyond those, only the dichalcogenides of Mo and W, PtSe₂, InSe and GaSe were compared. The other properties, the metallic compounds and most of the other contacts weren't.", "properties": {"electron barrier": {"bar": "missed, with an error of 0.23 eV in a change of contact in spectra, against 0.20 for predicting no change, though it met the bar in devices and, over all the spectra, for a change of channel", "least_change_taken_as_resolved": "0.45 eV"}, "hole barrier": {"bar": "missed, with an error of 0.23 eV in a change of contact in spectra, against 0.20 for predicting no change, though it met the bar in devices and, over all the spectra, for a change of channel", "least_change_taken_as_resolved": "0.45 eV"}}, "failed": {"a barrier's change between two contacts, against spectra": "an error in a change of 0.23 eV, against a bar of 0.40 and 0.20 for predicting no change, though it beat that against devices"}}, "limits": "This is an ideal, clean and static contact to an undoped sheet, unlike a metal that is evaporated straight onto one. The free sheet's edges are moved rigidly, which leaves out the contact's screening of the gap and the mixing of their states. Barriers read from transistors can be far lower. Only pure Fe, Co and Ni have spin, and no charge density wave is looked for, though a contact's free top layer can relax into one. The sheet can shift one thin slab's work function by up to about 0.3 eV.", "caution": "Some of these results are doubtful; see the notes after them.", "definitions": "The electron barrier is the sheet's conduction edge less the Fermi level, and the hole barrier the Fermi level less its valence edge. The spacing is between the two facing planes of atoms. The work of separation parts the two without letting either relax.", "free_sheet": {"structure": "1T", "lattice_A": [3.792, 3.792], "ionisation_energy_eV": 6.015, "electron_affinity_eV": 4.972}, "values": {"electron_barrier_eV": 0.189, "hole_barrier_eV": 0.853, "work_function_of_slab_underside_eV": 2.293, "vacuum_level_change_on_adding_sheet_eV": 2.659, "rigid_work_of_separation_J_per_m2": 1.886, "spacing_between_outer_planes_A": 2.725}, "cells": [{"contact_thickness": "4 planes", "contact_strains": [0.0288, -0.0101], "area_A2": 62.27, "weight": 0.5, "values": {"electron_barrier_eV": 0.191, "hole_barrier_eV": 0.852, "work_function_of_slab_underside_eV": 2.302, "vacuum_level_change_on_adding_sheet_eV": 2.647, "rigid_work_of_separation_J_per_m2": 1.956, "spacing_between_outer_planes_A": 2.716}, "largest_force_eV_per_A": 0.026, "structure_from_learned_potential": {"cell_A": [[0.0, 6.568, 0.0], [-9.481, -3.284, 0.0], [0.0, 0.0, 26.783]], "symbols": ["Zr", "Se", "Se", "Zr", "Se", "Se", "Zr", "Se", "Se", "Zr", "Se", "Se", "Zr", "Se", "Se", "Hf", "Hf", "Hf", "Hf", "Hf", "Hf", "N", "N", "N", "N", "N", "N", "Hf", "Hf", "Hf", "Hf", "Hf", "Hf", "N", "N", "N", "N", "N", "N", "Hf", "Hf", "Hf", "Hf", "Hf", "Hf", "N", "N", "N", "N", "N", "N", "Hf", "Hf", "Hf", "Hf", "Hf", "Hf", "N", "N", "N", "N", "N", "N"], "positions_A": [[-10.118, 2.199, 18.227], [-10.152, 4.387, 19.783], [-8.282, 3.319, 16.551], [-6.34, 2.211, 18.179], [-6.34, 4.368, 19.774], [-4.404, 3.323, 16.549], [-8.247, 5.475, 18.256], [-8.214, 7.692, 19.77], [-6.34, 6.553, 16.61], [-2.562, 2.2, 18.221], [-2.529, 4.385, 19.783], [-0.606, 3.296, 16.596], [-4.435, 5.476, 18.257], [-4.462, 7.694, 19.768], [-2.591, 6.576, 16.597], [0.033, -0.001, 13.84], [-3.135, 0.0, 13.844], [-6.322, -0.001, 13.845], [-0.027, 3.284, 13.844], [-3.192, 3.283, 13.84], [-6.318, 3.282, 13.826], [-7.897, -1.623, 13.786], [-1.578, 1.641, 13.798], [-4.74, 1.623, 13.793], [-7.899, 1.624, 13.793], [-1.58, 4.926, 13.797], [-4.741, 4.947, 13.785], [-7.901, 1.642, 11.553], [-1.58, 4.926, 11.553], [-4.74, 4.926, 11.553], [-7.901, -1.642, 11.553], [-1.58, 1.642, 11.553], [-4.74, 1.642, 11.553], [-6.32, 3.284, 11.67], [-9.481, -3.284, 11.67], [-3.16, 0.0, 11.67], [-6.32, 0.0, 11.67], [-9.481, 0.0, 11.67], [-3.16, 3.284, 11.67], [-6.32, 0.0, 9.356], [0.0, 3.284, 9.356], [-3.16, 3.284, 9.356], [-6.32, 3.284, 9.356], [0.0, 0.0, 9.356], [-3.16, 0.0, 9.356], [-4.74, 1.642, 9.278], [-7.901, 1.642, 9.278], [-1.58, 4.926, 9.278], [-4.74, -1.642, 9.278], [-7.901, -1.642, 9.278], [-1.58, 1.642, 9.278], [-4.74, 4.926, 7.175], [-7.901, -1.642, 7.175], [-1.58, 1.642, 7.175], [-4.74, 1.642, 7.175], [-7.901, 1.642, 7.175], [-1.58, 4.926, 7.175], [-3.16, 0.0, 7.0], [-6.32, 0.0, 7.0], [0.0, 3.284, 7.0], [-3.16, 3.284, 7.0], [-6.32, 3.284, 7.0], [0.0, 6.568, 7.0]]}, "structure_after_dft": {"cell_A": [[0.0, 6.568, 0.0], [-9.481, -3.284, 0.0], [0.0, 0.0, 26.783]], "symbols": ["Zr", "Se", "Se", "Zr", "Se", "Se", "Zr", "Se", "Se", "Zr", "Se", "Se", "Zr", "Se", "Se", "Hf", "Hf", "Hf", "Hf", "Hf", "Hf", "N", "N", "N", "N", "N", "N", "Hf", "Hf", "Hf", "Hf", "Hf", "Hf", "N", "N", "N", "N", "N", "N", "Hf", "Hf", "Hf", "Hf", "Hf", "Hf", "N", "N", "N", "N", "N", "N", "Hf", "Hf", "Hf", "Hf", "Hf", "Hf", "N", "N", "N", "N", "N", "N"], "positions_A": [[-10.113, 2.199, 18.164], [-10.158, 4.398, 19.714], [-8.25, 3.328, 16.48], [-6.338, 2.205, 18.121], [-6.345, 4.38, 19.715], [-4.432, 3.329, 16.477], [-8.244, 5.477, 18.201], [-8.224, 7.699, 19.707], [-6.34, 6.553, 16.55], [-2.566, 2.202, 18.16], [-2.532, 4.397, 19.714], [-0.63, 3.295, 16.534], [-4.438, 5.477, 18.202], [-4.464, 7.699, 19.706], [-2.568, 6.578, 16.536], [0.019, 0.004, 13.846], [-3.15, 0.004, 13.842], [-6.32, 0.002, 13.838], [-0.011, 3.288, 13.842], [-3.18, 3.286, 13.845], [-6.32, 3.284, 13.848], [-7.9, -1.613, 13.752], [-1.58, 1.642, 13.759], [-4.741, 1.619, 13.757], [-7.903, 1.62, 13.758], [-1.582, 4.928, 13.76], [-4.74, 4.957, 13.752], [-7.901, 1.642, 11.528], [-1.58, 4.926, 11.528], [-4.74, 4.926, 11.528], [-7.901, -1.642, 11.528], [-1.58, 1.642, 11.528], [-4.74, 1.642, 11.528], [-6.32, 3.284, 11.698], [-9.481, -3.284, 11.698], [-3.16, 0.0, 11.698], [-6.32, 0.0, 11.698], [-9.481, 0.0, 11.698], [-3.16, 3.284, 11.698], [-6.32, 0.0, 9.394], [0.0, 3.284, 9.394], [-3.16, 3.284, 9.394], [-6.32, 3.284, 9.394], [0.0, 0.0, 9.394], [-3.16, 0.0, 9.394], [-4.74, 1.642, 9.264], [-7.901, 1.642, 9.264], [-1.58, 4.926, 9.264], [-4.74, -1.642, 9.264], [-7.901, -1.642, 9.264], [-1.58, 1.642, 9.264], [-4.74, 4.926, 7.199], [-7.901, -1.642, 7.199], [-1.58, 1.642, 7.199], [-4.74, 1.642, 7.199], [-7.901, 1.642, 7.199], [-1.58, 4.926, 7.199], [-3.16, 0.0, 7.044], [-6.32, 0.0, 7.044], [0.0, 3.284, 7.044], [-3.16, 3.284, 7.044], [-6.32, 3.284, 7.044], [0.0, 6.568, 7.044]]}}, {"contact_thickness": "5 planes", "contact_strains": [0.0288, -0.0101], "area_A2": 62.27, "weight": 0.5, "values": {"electron_barrier_eV": 0.188, "hole_barrier_eV": 0.854, "work_function_of_slab_underside_eV": 2.285, "vacuum_level_change_on_adding_sheet_eV": 2.67, "rigid_work_of_separation_J_per_m2": 1.815, "spacing_between_outer_planes_A": 2.734}, "largest_force_eV_per_A": 0.012, "structure_from_learned_potential": {"cell_A": [[0.0, 6.568, 0.0], [-9.481, -3.284, 0.0], [0.0, 0.0, 29.047]], "symbols": ["Zr", "Se", "Se", "Zr", "Se", "Se", "Zr", "Se", "Se", "Zr", "Se", "Se", "Zr", "Se", "Se", "Hf", "Hf", "Hf", "Hf", "Hf", "Hf", "N", "N", "N", "N", "N", "N", "Hf", "Hf", "Hf", "Hf", "Hf", "Hf", "N", "N", "N", "N", "N", "N", "Hf", "Hf", "Hf", "Hf", "Hf", "Hf", "N", "N", "N", "N", "N", "N", "Hf", "Hf", "Hf", "Hf", "Hf", "Hf", "N", "N", "N", "N", "N", "N", "Hf", "Hf", "Hf", "Hf", "Hf", "Hf", "N", "N", "N", "N", "N", "N"], "positions_A": [[-16.431, -1.084, 20.49], [-16.463, 1.103, 22.047], [-14.594, 0.037, 18.813], [-12.652, -1.073, 20.438], [-12.651, 1.083, 22.036], [-10.712, 0.04, 18.812], [-14.558, 2.192, 20.52], [-14.524, 4.41, 22.031], [-12.652, 3.267, 18.872], [-8.872, -1.084, 20.485], [-8.84, 1.102, 22.047], [-6.917, 0.012, 18.86], [-10.746, 2.194, 20.521], [-10.774, 4.412, 22.03], [-8.904, 3.292, 18.859], [0.028, 0.001, 16.111], [-3.161, -0.001, 16.112], [-6.349, 0.001, 16.111], [-0.034, 3.284, 16.106], [-3.159, 3.283, 16.09], [-6.285, 3.284, 16.107], [-7.898, -1.642, 16.069], [-1.579, 1.623, 16.063], [-4.738, 1.623, 16.063], [-7.9, 1.642, 16.068], [-1.581, 4.948, 16.056], [-4.736, 4.948, 16.057], [-7.901, 1.642, 13.834], [-1.58, 4.926, 13.834], [-4.74, 4.926, 13.834], [-7.901, -1.642, 13.834], [-1.58, 1.642, 13.834], [-4.74, 1.642, 13.834], [-6.32, 3.284, 13.909], [-9.481, -3.284, 13.909], [-3.16, 0.0, 13.909], [-6.32, 0.0, 13.909], [-9.481, 0.0, 13.909], [-3.16, 3.284, 13.909], [-6.32, 0.0, 11.595], [0.0, 3.284, 11.595], [-3.16, 3.284, 11.595], [-6.32, 3.284, 11.595], [0.0, 0.0, 11.595], [-3.16, 0.0, 11.595], [-4.74, 1.642, 11.585], [-7.901, 1.642, 11.585], [-1.58, 4.926, 11.585], [-4.74, -1.642, 11.585], [-7.901, -1.642, 11.585], [-1.58, 1.642, 11.585], [-4.74, 4.926, 9.349], [-7.901, -1.642, 9.349], [-1.58, 1.642, 9.349], [-4.74, 1.642, 9.349], [-7.901, 1.642, 9.349], [-1.58, 4.926, 9.349], [-3.16, 0.0, 9.321], [-6.32, 0.0, 9.321], [0.0, 3.284, 9.321], [-3.16, 3.284, 9.321], [-6.32, 3.284, 9.321], [0.0, 6.568, 9.321], [-3.16, 3.284, 7.19], [-6.32, 3.284, 7.19], [0.0, 0.0, 7.19], [-3.16, 0.0, 7.19], [-6.32, 0.0, 7.19], [0.0, 3.284, 7.19], [-1.58, 4.926, 7.0], [-4.74, 4.926, 7.0], [-7.901, -1.642, 7.0], [-1.58, 1.642, 7.0], [-4.74, 1.642, 7.0], [-7.901, 1.642, 7.0]]}, "structure_after_dft": {"cell_A": [[0.0, 6.568, 0.0], [-9.481, -3.284, 0.0], [0.0, 0.0, 29.047]], "symbols": ["Zr", "Se", "Se", "Zr", "Se", "Se", "Zr", "Se", "Se", "Zr", "Se", "Se", "Zr", "Se", "Se", "Hf", "Hf", "Hf", "Hf", "Hf", "Hf", "N", "N", "N", "N", "N", "N", "Hf", "Hf", "Hf", "Hf", "Hf", "Hf", "N", "N", "N", "N", "N", "N", "Hf", "Hf", "Hf", "Hf", "Hf", "Hf", "N", "N", "N", "N", "N", "N", "Hf", "Hf", "Hf", "Hf", "Hf", "Hf", "N", "N", "N", "N", "N", "N", "Hf", "Hf", "Hf", "Hf", "Hf", "Hf", "N", "N", "N", "N", "N", "N"], "positions_A": [[-16.429, -1.088, 20.446], [-16.466, 1.107, 21.998], [-14.584, 0.043, 18.772], [-12.65, -1.077, 20.386], [-12.656, 1.085, 21.991], [-10.717, 0.043, 18.77], [-14.553, 2.193, 20.48], [-14.531, 4.413, 21.982], [-12.65, 3.272, 18.83], [-8.872, -1.086, 20.443], [-8.846, 1.106, 21.998], [-6.925, 0.013, 18.821], [-10.75, 2.191, 20.48], [-10.781, 4.413, 21.981], [-8.895, 3.296, 18.822], [0.025, 0.001, 16.094], [-3.16, 0.0, 16.091], [-6.345, 0.002, 16.094], [-0.038, 3.285, 16.086], [-3.16, 3.281, 16.068], [-6.283, 3.284, 16.087], [-7.901, -1.641, 16.054], [-1.579, 1.62, 16.054], [-4.74, 1.621, 16.054], [-7.9, 1.645, 16.054], [-1.58, 4.953, 16.047], [-4.74, 4.953, 16.047], [-7.901, 1.642, 13.832], [-1.58, 4.926, 13.832], [-4.74, 4.926, 13.832], [-7.901, -1.642, 13.832], [-1.58, 1.642, 13.832], [-4.74, 1.642, 13.832], [-6.32, 3.284, 13.873], [-9.481, -3.284, 13.873], [-3.16, 0.0, 13.873], [-6.32, 0.0, 13.873], [-9.481, 0.0, 13.873], [-3.16, 3.284, 13.873], [-6.32, 0.0, 11.583], [0.0, 3.284, 11.583], [-3.16, 3.284, 11.583], [-6.32, 3.284, 11.583], [0.0, 0.0, 11.583], [-3.16, 0.0, 11.583], [-4.74, 1.642, 11.59], [-7.901, 1.642, 11.59], [-1.58, 4.926, 11.59], [-4.74, -1.642, 11.59], [-7.901, -1.642, 11.59], [-1.58, 1.642, 11.59], [-4.74, 4.926, 9.348], [-7.901, -1.642, 9.348], [-1.58, 1.642, 9.348], [-4.74, 1.642, 9.348], [-7.901, 1.642, 9.348], [-1.58, 4.926, 9.348], [-3.16, 0.0, 9.336], [-6.32, 0.0, 9.336], [0.0, 3.284, 9.336], [-3.16, 3.284, 9.336], [-6.32, 3.284, 9.336], [0.0, 6.568, 9.336], [-3.16, 3.284, 7.201], [-6.32, 3.284, 7.201], [0.0, 0.0, 7.201], [-3.16, 0.0, 7.201], [-6.32, 0.0, 7.201], [0.0, 3.284, 7.201], [-1.58, 4.926, 7.025], [-4.74, 4.926, 7.025], [-7.901, -1.642, 7.025], [-1.58, 1.642, 7.025], [-4.74, 1.642, 7.025], [-7.901, 1.642, 7.025]]}}], "notes_on_the_results": {"notes": ["in the slab's own method the sheet's conduction edge lies at +0.01 eV from the Fermi level, so with 0.1 eV of smearing electrons enter that band and hold the Fermi level there; the electron barrier uses HSE06's edge with its spin–orbit shift, which lies at +0.18 eV from that one", "the sheet is chemically bound, by over 1 J/m², so mixed states may lie in its gap, and the barriers only say where the free sheet's edges would lie"]}, "run_times": ["starting structure from the learned potential PET-MAD, 2 runs (63 to 75 atoms): 36 to 38 s each on 16 vCPUs (AMD EPYC).", "r²SCAN+rVV10 relaxation in our DFT code, 2 runs (63 to 75 atoms): 276 to 359 s each on 16 vCPUs (AMD EPYC).", "r²SCAN+rVV10 single point in our DFT code (63 atoms): 277 s on 16 vCPUs (AMD EPYC).", "r²SCAN+rVV10 single points on the whole and its two parts in our DFT code, 2 runs (63 to 75 atoms): 252 to 268 s each on 16 vCPUs (AMD EPYC).", "r²SCAN+rVV10 single point in our DFT code (75 atoms): 213 s on 60 vCPUs (AMD EPYC)."]}